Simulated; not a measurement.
{"formula": "Ba2Ir3AgSn4", "space_group": "P-4m2", "property": "electric field gradients and quadrupole couplings", "method": {"name": "r²SCAN", "program": "dft", "known_error": "These runs use's own PAW data, which differ from the ground state's."}, "notes": ["The gradients are for atoms at rest. Vzz is the tensor's principal value of largest size. A coupling is the size of eQVzz/h, for the isotope's tabulated quadrupole moment Q (Stone, IAEA, INDC(NDS)-0833, 2021). A site's number counts its element's sites in the structure's order.", "Spin–orbit coupling is left out, which can move the gradients at and beside Ir and Sn. In our tests it moved some heavy elements' by next to nothing, and Bi's in Bi₂Se₃ by over half."], "caution": "Some of these results are doubtful; see the notes after them.", "values": {"sites": {"Ba": {"Vzz_1e21_V_per_m2": 3.96, "asymmetry": 0.7, "isotope": "137Ba", "quadrupole_coupling_size_MHz": 22.6, "highest_NQR_line_MHz": 12.2}, "Ir1": {"Vzz_1e21_V_per_m2": 5.48, "asymmetry": 0.0, "Vzz_axis": "along c", "isotope": "191Ir", "quadrupole_coupling_size_MHz": 108, "highest_NQR_line_MHz": 54.1}, "Ir2": {"Vzz_1e21_V_per_m2": -6.0, "asymmetry": 0.26, "Vzz_axis": "along c (towards a neighbouring Sn)", "isotope": "191Ir", "quadrupole_coupling_size_MHz": 118, "highest_NQR_line_MHz": 59.8}, "Ag": {"Vzz_1e21_V_per_m2": 7.03, "asymmetry": 0.0}, "Sn1": {"Vzz_1e21_V_per_m2": -5.47, "asymmetry": 0.0}, "Sn2": {"Vzz_1e21_V_per_m2": -6.52, "asymmetry": 0.0}, "Sn3": {"Vzz_1e21_V_per_m2": 6.91, "asymmetry": 0.87}}}, "structure": {"cell": {"a": 4.731, "c": 10.748}, "sites": [["Ba", "2g", 0, 0.5, 0.2481], ["Ir", "1a", 0, 0, 0], ["Ir", "2g", 0, 0.5, 0.6232], ["Ag", "1b", 0.5, 0.5, 0], ["Sn", "1c", 0.5, 0.5, 0.5], ["Sn", "1d", 0, 0, 0.5], ["Sn", "2g", 0, 0.5, 0.8711]], "relaxed_in": "r²SCAN", "starting_structure": "a calculated one from the Alexandria database"}, "ground_state": {"method": "r²SCAN", "program": "dft", "energy_above_hull_meV_per_atom": 55, "magnetic_order": "none"}, "notes_on_the_results": {"notes": ["By Löwdin's projections in the DFT code, Ir1's d orbitals hold 8.25 electrons, and dxy + dx²−y² − (dxz + dyz)/2 − dz² is −0.17, with z along the axis of Vzz; Ir2's d orbitals hold 8.24 electrons, and dxy + dx²−y² − (dxz + dyz)/2 − dz² is −0.03, with z along the axis of Vzz. These counts move charge from anions to cations, so they compare only between sites with like neighbours, and to about 0.03 electron. A positive imbalance makes Vzz more positive, but uneven p orbitals, which aren't counted, often outweigh it.", "The gradient at Ir1 and Ir2 is less sure than the known error says.", "At Ba, Ag, Sn1, Sn2 and Sn3, a coarser mesh of k-points may change the gradient by up to a quarter, or by 0.04 × 10²¹ V/m² where it is small.", "Where the asymmetry is near 1, Vzz's sign and axis say little."]}, "run_times": {"this_property": ["r²SCAN single point with electric field gradients (10 atoms, 1,620 k-points): 3.3 min on 4 vCPUs (Intel Xeon).", "r²SCAN single point with electric field gradients on a coarser k-mesh as a check (10 atoms, 768 k-points): 49 s on 4 vCPUs (Intel Xeon).", "r²SCAN single point (10 atoms, 384 k-points): 59 s on 4 vCPUs (AMD EPYC).", "Together these used 20 vCPU-minutes."]}}